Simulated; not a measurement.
{"material": "amorphous SiO₂/largely crystalline HfO₂ with an oxide layer of 75% Sn and 25% Ge", "family": "dipole layers between amorphous silica and largely crystalline hafnia", "design": {"dopant": "Sn", "codopant": "Ge", "share": 25}, "added_cations_1e14_per_cm2": {"Ge": 1.81, "Sn": 5.44}, "method": "Learned potentials made this structure. NEP89 quenched the two films, and PET-MAD relaxed them, and then, with every mass set to 25 u, melted the middle of the stack at 5000 K, held it at 3200 K for 4.5 ps, cooled it to 1400 K in 9 ps and then to 100 K, and relaxed it. r²SCAN at 500 eV (PAW, Γ point, dipole correction) then relaxed it for up to 12 steps, towards 0.12 eV/Å. Atoms tagged 0 stayed where the potentials put them, and those tagged 2 moved as one body. The undoped stacks' and crystalline oxides' values were calculated beforehand in the DFT code, with the same PAW files. A threshold shift is the vacuum step of a blank, which is the same stack with a layer of HfO₂, less this stack's.", "check_against_measurements": "This method missed its check: for six elements, differences between mean shifts were 0.32 V off, where 0.25 was allowed and predicting no change gives 0.44. That supports a large change's direction, and not its size. The other quantities are unchecked. No measured shift was compared for Ge. No measured shift was compared for Sn.", "limits": "There is no silicon channel, gate metal or fixed charge, and the layer was put at the interface by hand. The potentials have no explicit long-range electrostatics. PET-MAD's energies favour large dipoles more than r²SCAN's do, so it probably exaggerates differences between layers. The slab's free faces can set its gap. The melt's height is fixed by an assumed volume for each oxide, which the added thickness mostly repeats.", "note": "This is one small glass. Its step scatters from glass to glass by 0.6 to 1.2 V, depending on the layer, so only the mean of many is a prediction. A state's shares are as the DFT code divides it among the atoms, and another division would give other shares.", "zero_of_the_shifts": "The blank only adds HfO₂ to HfO₂, which should shift nothing, yet its vacuum step lies 0.26 ± 0.05 V from that of the stack with no layer, for an unknown cause. So the zero of these shifts is unsure by about that much, and those from the blank were mostly more negative than the measured ones.", "threshold_shift_of_all_cells_V": {"mean": 0.03, "standard_error": 0.074, "cells": 123, "mean_from_the_stack_with_no_layer": 0.295}, "r2SCAN": {"vacuum_step_hafnia_less_silica_eV": -1.077, "slab_gap_eV": 2.44, "highest_filled_state_shares": {"Si": 0.0, "O": 0.94, "Hf": 0.06, "Sn": 0.0, "Ge": 0.0}, "lowest_empty_state_shares": {"Si": 0.02, "O": 0.58, "Hf": 0.08, "Sn": 0.32, "Ge": 0.01}, "threshold_shift_V": -0.084, "largest_force_left_eV_per_angstrom": 0.085, "dopants": {"Ge": {"effective_coordination_number": 3.97, "oxygen_bond_angstrom": 1.756, "share_of_its_oxygens_on_Si": 0.25, "share_of_its_oxygens_on_Hf": 0.62}, "Sn": {"effective_coordination_number": 5.05, "oxygen_bond_angstrom": 2.032, "share_of_its_oxygens_on_Si": 0.27, "share_of_its_oxygens_on_Hf": 0.69}}, "Si_O_Si_bridges": 43, "oxygens_on_one_Si": 10, "O_O_bonds": 0}, "structure_from_the_learned_potentials": {"cell_angstrom": [10.5, 10.5, 30.0], "elements": "Si Si O O Si O Si O Si Si O O O O O O Si O O Si O O Si O O O O O Si O O O O Si O O Si Si O O Si O Si Si O O Si Si O O O O O O Si O O O O O O O Si O O Si O Si Si O O Si O O O O O O Hf O Hf O O O Hf O O O O O O O Hf O O Hf O O O Hf O Hf Hf Hf Hf O Hf O Hf Hf O Hf O O O O O Hf O O Hf Hf O O Hf Hf O O O O O O O O O Hf Hf O O O Hf O Hf Hf Sn O Sn O O O O O O O Ge O O Sn Sn Sn O O Sn O O O Ge O", "tags": "010100001110000111011110010011111110011000011100010101100011100111101110222111122111211111221222111121221221211221212112212121111211122211211112111111111111111111111111", "positions_angstrom": [[4.026, 0.804, 6.391], [8.119, 1.878, 12.439], [7.85, 9.579, 5.545], [8.06, 6.196, 10.241], [6.425, 9.243, 6.302], [7.815, 1.216, 8.759], [9.622, 6.257, 6.22], [5.628, 2.714, 9.038], [4.939, 7.645, 11.243], [2.781, 2.468, 10.915], [0.034, 3.717, 15.489], [0.784, 2.546, 5.7], [5.471, 4.987, 5.751], [0.204, 5.222, 5.52], [9.85, 6.064, 7.839], [6.068, 7.646, 10.078], [6.751, 1.832, 9.83], [1.792, 10.072, 9.917], [6.724, 6.075, 7.812], [6.669, 6.282, 9.422], [10.458, 4.568, 10.13], [3.68, 3.759, 10.519], [0.304, 5.177, 11.623], [9.876, 7.841, 5.873], [8.093, 5.905, 5.71], [4.421, 9.166, 11.42], [2.8, 4.302, 5.639], [1.184, 4.244, 7.713], [8.341, 6.624, 11.791], [5.963, 0.594, 10.536], [1.538, 6.422, 9.182], [2.2, 2.022, 9.467], [7.074, 2.579, 13.434], [4.735, 4.025, 9.334], [5.758, 5.08, 9.96], [3.598, 0.368, 7.924], [8.024, 10.09, 8.668], [2.234, 6.724, 10.608], [7.591, 5.662, 12.872], [4.524, 2.376, 6.235], [1.084, 0.961, 6.003], [5.212, 10.276, 5.918], [9.383, 9.387, 6.115], [8.592, 9.518, 11.617], [0.022, 4.633, 13.133], [3.697, 1.27, 11.498], [1.238, 4.073, 6.101], [2.177, 0.593, 8.713], [4.113, 4.438, 7.892], [5.384, 0.257, 13.181], [6.049, 7.687, 5.904], [3.801, 6.813, 10.467], [2.629, 0.649, 5.522], [8.191, 9.411, 10.075], [5.19, 10.19, 14.668], [6.734, 9.429, 7.905], [9.28, 9.691, 7.72], [1.032, 0.646, 7.591], [7.679, 2.514, 10.982], [1.667, 2.797, 11.998], [1.689, 8.013, 11.361], [10.432, 10.447, 5.422], [4.257, 4.004, 6.334], [7.929, 0.255, 12.374], [9.946, 6.545, 11.807], [1.271, 9.542, 11.365], [10.184, 9.648, 11.582], [0.467, 5.274, 8.733], [4.867, 0.197, 11.645], [8.018, 8.15, 12.27], [1.815, 10.187, 12.76], [6.55, 6.152, 6.218], [5.484, 9.813, 23.766], [7.949, 8.394, 22.424], [2.934, 9.937, 23.88], [7.772, 9.444, 17.416], [10.354, 4.673, 18.619], [7.471, 4.328, 19.059], [1.014, 6.458, 18.505], [10.457, 9.964, 23.923], [9.785, 1.39, 23.57], [6.928, 6.848, 15.379], [0.28, 8.26, 21.948], [2.374, 5.993, 19.874], [9.552, 4.728, 23.437], [9.646, 9.4, 14.956], [7.258, 3.504, 16.47], [0.14, 4.888, 21.747], [5.293, 5.178, 21.648], [9.012, 2.874, 20.637], [3.045, 6.594, 23.807], [7.973, 4.542, 22.253], [2.841, 1.447, 19.587], [0.549, 3.053, 23.716], [8.418, 6.42, 23.898], [6.705, 9.998, 22.197], [5.168, 8.641, 15.007], [3.875, 0.622, 18.027], [3.891, 3.057, 20.103], [3.388, 8.432, 16.212], [5.513, 1.338, 21.961], [6.18, 10.21, 18.205], [4.188, 8.276, 23.318], [1.878, 3.049, 22.191], [8.708, 8.053, 16.078], [2.701, 8.303, 21.904], [1.59, 10.0, 22.273], [10.11, 8.127, 17.662], [4.24, 1.09, 23.571], [10.098, 1.514, 19.891], [4.847, 5.24, 18.151], [9.61, 8.069, 23.475], [0.358, 6.48, 23.779], [5.446, 8.318, 21.748], [2.779, 4.841, 21.963], [2.518, 3.11, 17.259], [5.766, 1.78, 24.578], [4.113, 4.954, 20.009], [1.102, 1.253, 18.188], [8.636, 3.0, 24.279], [6.914, 6.368, 22.38], [8.975, 4.946, 20.218], [8.024, 0.91, 22.849], [3.602, 10.375, 15.122], [4.308, 4.977, 23.472], [3.542, 4.582, 16.015], [0.17, 1.049, 21.865], [5.025, 8.502, 17.675], [4.091, 6.534, 16.072], [3.465, 3.054, 23.641], [1.875, 10.212, 20.115], [1.722, 9.934, 16.47], [10.038, 6.862, 19.828], [5.537, 6.806, 23.754], [2.718, 1.185, 22.049], [1.672, 6.504, 22.209], [0.463, 3.314, 17.333], [9.726, 9.998, 19.481], [5.997, 4.333, 24.258], [1.309, 2.672, 20.22], [0.933, 9.613, 18.342], [6.556, 1.618, 18.501], [8.493, 8.207, 19.307], [6.826, 2.847, 23.339], [1.01, 9.752, 14.514], [9.282, 2.258, 18.016], [5.863, 6.709, 17.177], [1.837, 7.799, 14.889], [2.373, 4.57, 14.44], [1.867, 5.537, 11.633], [1.335, 1.376, 14.948], [9.628, 2.035, 12.903], [2.23, 8.055, 18.038], [6.975, 9.592, 19.952], [6.226, 6.091, 13.898], [4.232, 2.657, 15.546], [6.088, 0.636, 15.661], [2.888, 1.292, 16.352], [0.844, 5.803, 14.858], [6.175, 2.658, 15.103], [7.723, 6.978, 17.834], [5.255, 6.97, 12.7], [0.705, 2.832, 13.719], [5.409, 4.696, 14.662], [1.618, 5.443, 16.801], [7.694, 6.604, 20.512], [7.598, 2.919, 18.082], [9.662, 6.543, 15.33]]}, "structure_after_r2SCAN": {"cell_angstrom": [10.5, 10.5, 30.0], "elements": "Si Si O O Si O Si O Si Si O O O O O O Si O O Si O O Si O O O O O Si O O O O Si O O Si Si O O Si O Si Si O O Si Si O O O O O O Si O O O O O O O Si O O Si O Si Si O O Si O O O O O O Hf O Hf O O O Hf O O O O O O O Hf O O Hf O O O Hf O Hf Hf Hf Hf O Hf O Hf Hf O Hf O O O O O Hf O O Hf Hf O O Hf Hf O O O O O O O O O Hf Hf O O O Hf O Hf Hf Sn O Sn O O O O O O O Ge O O Sn Sn Sn O O Sn O O O Ge O", "tags": "010100001110000111011110010011111110011000011100010101100011100111101110222111122111211111221222111121221221211221212112212121111211122211211112111111111111111111111111", "positions_angstrom": [[4.026, 0.804, 6.391], [8.161, 1.877, 12.398], [7.85, 9.579, 5.545], [8.077, 6.217, 10.196], [6.425, 9.243, 6.302], [7.815, 1.216, 8.759], [9.622, 6.257, 6.22], [5.628, 2.714, 9.038], [4.94, 7.666, 11.189], [2.776, 2.493, 10.862], [0.001, 3.746, 15.383], [0.784, 2.546, 5.7], [5.471, 4.987, 5.751], [0.204, 5.222, 5.52], [9.85, 6.064, 7.839], [6.083, 7.67, 10.044], [6.759, 1.84, 9.818], [1.776, 10.071, 9.901], [6.724, 6.075, 7.812], [6.674, 6.294, 9.407], [10.453, 4.561, 10.114], [3.68, 3.782, 10.496], [0.304, 5.219, 11.571], [9.876, 7.841, 5.873], [8.093, 5.905, 5.71], [4.473, 9.186, 11.462], [2.8, 4.302, 5.639], [1.184, 4.244, 7.713], [8.353, 6.638, 11.743], [5.977, 0.598, 10.515], [1.52, 6.437, 9.171], [2.18, 2.039, 9.429], [7.178, 2.62, 13.415], [4.749, 4.035, 9.325], [5.762, 5.097, 9.961], [3.598, 0.368, 7.924], [8.024, 10.09, 8.668], [2.238, 6.754, 10.578], [7.606, 5.641, 12.786], [4.524, 2.376, 6.235], [1.084, 0.961, 6.003], [5.212, 10.276, 5.918], [9.383, 9.387, 6.115], [8.599, 9.519, 11.626], [-0.032, 4.652, 13.048], [3.677, 1.272, 11.409], [1.238, 4.073, 6.101], [2.177, 0.593, 8.713], [4.113, 4.438, 7.892], [5.36, 0.431, 13.153], [6.049, 7.687, 5.904], [3.791, 6.89, 10.371], [2.629, 0.649, 5.522], [8.24, 9.423, 10.076], [5.19, 10.225, 14.587], [6.734, 9.429, 7.905], [9.28, 9.691, 7.72], [1.032, 0.646, 7.591], [7.693, 2.522, 10.958], [1.676, 2.833, 11.944], [1.7, 8.029, 11.355], [10.432, 10.447, 5.422], [4.257, 4.004, 6.334], [7.919, 0.257, 12.366], [9.962, 6.599, 11.747], [1.277, 9.552, 11.351], [10.196, 9.637, 11.66], [0.467, 5.274, 8.733], [4.867, 0.237, 11.616], [8.005, 8.149, 12.26], [1.869, 10.208, 12.718], [6.55, 6.152, 6.218], [5.364, 9.906, 23.541], [7.83, 8.486, 22.198], [2.815, 10.029, 23.654], [7.728, 9.47, 17.259], [10.267, 4.766, 18.421], [7.389, 4.423, 18.851], [0.904, 6.54, 18.298], [10.338, 10.057, 23.697], [9.666, 1.483, 23.344], [6.89, 6.842, 15.232], [0.158, 8.357, 21.727], [2.262, 6.094, 19.676], [9.433, 4.82, 23.211], [9.561, 9.444, 14.809], [7.203, 3.557, 16.302], [0.034, 4.96, 21.529], [5.182, 5.254, 21.426], [8.91, 2.946, 20.42], [2.926, 6.687, 23.582], [7.854, 4.635, 22.027], [2.778, 1.522, 19.42], [0.43, 3.146, 23.491], [8.299, 6.512, 23.672], [6.586, 10.091, 21.971], [5.163, 8.661, 14.792], [3.836, 0.661, 17.896], [3.772, 3.159, 19.946], [3.343, 8.451, 16.038], [5.394, 1.43, 21.735], [6.116, 10.295, 17.968], [4.069, 8.369, 23.092], [1.759, 3.142, 21.965], [8.643, 8.057, 15.917], [2.582, 8.396, 21.678], [1.471, 10.092, 22.048], [10.059, 8.175, 17.48], [4.121, 1.183, 23.345], [9.999, 1.582, 19.689], [4.741, 5.275, 17.939], [9.491, 8.162, 23.249], [0.239, 6.572, 23.553], [5.305, 8.41, 21.517], [2.66, 4.934, 21.737], [2.515, 3.152, 17.144], [5.647, 1.873, 24.353], [3.987, 5.045, 19.818], [1.062, 1.288, 17.963], [8.517, 3.092, 24.053], [6.795, 6.461, 22.154], [8.88, 5.046, 20.006], [7.905, 1.002, 22.623], [3.624, 10.403, 15.084], [4.189, 5.07, 23.246], [3.539, 4.601, 15.881], [0.079, 1.164, 21.653], [4.979, 8.537, 17.476], [4.063, 6.566, 15.861], [3.346, 3.147, 23.416], [1.785, 10.289, 19.922], [1.663, 9.94, 16.285], [9.951, 6.94, 19.648], [5.418, 6.899, 23.529], [2.599, 1.278, 21.824], [1.553, 6.596, 21.984], [0.447, 3.371, 17.212], [9.658, 10.06, 19.286], [5.878, 4.425, 24.033], [1.206, 2.747, 19.964], [0.876, 9.664, 18.16], [6.526, 1.687, 18.336], [8.4, 8.31, 19.128], [6.707, 2.94, 23.113], [0.919, 9.78, 14.384], [9.234, 2.336, 17.823], [5.816, 6.74, 17.011], [1.776, 7.806, 14.717], [2.321, 4.541, 14.326], [1.871, 5.568, 11.606], [1.316, 1.398, 14.828], [9.692, 1.983, 12.808], [2.178, 8.11, 17.852], [6.878, 9.682, 19.748], [6.211, 6.047, 13.773], [4.194, 2.657, 15.424], [6.084, 0.635, 15.628], [2.824, 1.326, 16.231], [0.835, 5.839, 14.724], [6.127, 2.647, 14.987], [7.669, 7.019, 17.663], [5.222, 6.9, 12.595], [0.709, 2.878, 13.646], [5.371, 4.667, 14.521], [1.603, 5.476, 16.658], [7.59, 6.698, 20.299], [7.554, 2.996, 17.91], [9.647, 6.572, 15.193]]}, "run_times": ["melt and quench of 2 cells with the learned potential PET-MAD, 64 runs (168 atoms): 3,478 to 8,667 s each on 4 vCPUs (AMD EPYC).", "r²SCAN relaxation, 128 runs (168 atoms): 98 to 833 s each on 16 vCPUs (AMD EPYC, Intel Xeon).", "HSE06 single point, 4 runs (168 atoms): 520 to 907 s each on 16 vCPUs (AMD EPYC, Intel Xeon)."]}